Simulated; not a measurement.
{"formula": "NiNb4C2S4", "space_group": "P2/m", "property": "magnetic ground state among collinear orders", "method": {"name": "r²SCAN", "program": "dft", "known_error": "On metals of V to Ni other than oxides and halides in our tests, it told rightly whether a magnet has a net moment or is an antiferromagnet in 82 of 96, made strong magnets' net moments 14% too large on average, and gave moments to 13 of 22 that have no magnetic order. Its competing phases and elements may have used any of our builds. Put on one zero, their energies agreed within 0.13 meV per atom in nine of ten, but about one magnetic run in fifty ended in another state."}, "notes": ["The moments are spins alone, and a site's is that within a sphere whose radius is about 0.4 of its atom's shortest bond.", "A label such as S1 counts that element's sites, in the structure's order.", "Plain r²SCAN's moments in the antiferromagnetic metals that we tested were about right where the measured ones are large, but 1 to 2 μB too high where those are about 2 μB or less. Plain r²SCAN also gives moments, small or large, to many metals that have no magnetic order."], "caution": "Some of these results are doubtful; see the notes after them.", "values": {"magnetic_order": "antiferromagnetic", "kind_of_order_is_decided_in_this_method": true, "net_moment_μB_per_formula_unit": 0.0, "site_moments_μB": {"Ni": [1.13, -1.13], "S1": [0.03, -0.03], "S2": [0.07, -0.07]}, "list_of_orders": [{"order": "the ground state's order (spins opposed in none of the Ni–Ni pairs at 3.33 Å, none at 5.76 Å and all at 8.65 Å)", "energy_meV_per_magnetic_atom": -1.9}, {"order": "parallel spins", "energy_meV_per_magnetic_atom": 0}, {"order": "spins opposed in none of the Ni–Ni pairs at 3.33 Å, all at 5.76 Å and none at 8.65 Å", "energy_meV_per_magnetic_atom": 8.6}, {"order": "spins opposed in none of the Ni–Ni pairs at 3.33 Å, all at 5.76 Å and all at 8.65 Å", "energy_meV_per_magnetic_atom": 15.1}, {"order": "spins opposed in all of the Ni–Ni pairs at 3.33 Å, none at 5.76 Å and all at 8.65 Å", "energy_meV_per_magnetic_atom": 32}]}, "structure": {"cell": {"a": 5.755, "b": 3.333, "c": 8.654, "beta": 102.84}, "sites": [["Ni", "1a", 0, 0, 0], ["Nb", "2m", 0.1121, 0, 0.3659], ["Nb", "2n", 0.3704, 0.5, 0.6352], ["C", "1f", 0, 0.5, 0.5], ["C", "1g", 0.5, 0, 0.5], ["S", "2m", 0.2791, 0, 0.832], ["S", "2n", 0.2236, 0.5, 0.1677]], "relaxed_in": "r²SCAN", "starting_structure": "a calculated one from the Materials Project"}, "ground_state": {"method": "r²SCAN", "program": "dft", "energy_above_hull_meV_per_atom": 25}, "notes_on_the_results": {"notes": ["By their coarse meshes of k-points, the list's energies can be several meV off.", "Spins are parallel out to 6.66 Å, and opposed in all of the Ni–Ni pairs at 8.65 Å and in none at 8.81 Å. The spins form alternating (001) layers, 8.4 Å apart.", "This is the lowest state found from 11 collinear starts. The list's distances and energies, per Ni, are from rougher runs with fewer k-points, on the structure relaxed from parallel spins. With the two compared states relaxed and with the full k-points, this state lies 4.4 meV per Ni below parallel spins. The list leaves out further states, from +28 up."]}}